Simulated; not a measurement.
{"formula": "CuNi6S8", "space_group": "R-3", "property": "band gap", "method": {"name": "HSE06, without phonons or spin–orbit coupling", "program": "dft", "known_error": "In our tests HSE06 left no gap in two magnets that are measured to have one of about 1 eV or more."}, "notes": ["The calculation keeps the crystal's symmetry, so it could miss a gap that needs orbitals or charges to order, or atoms to pair.", "The remaining notes are on the crystal's structure and ground state.", "Without a U, r²SCAN can turn an insulating sulfide or selenide with moments into a metal, as r²SCAN did GaV₄S₈ in our tests, though most such metals had no gap in HSE06 either."], "caution": "Some of these results are doubtful; see the notes after them.", "structure": {"cell": {"a": 9.161, "c": 9.783}, "sites": [["Cu", "3a", 0, 0, 0], ["Ni", "18f", 0.0209, 0.1886, 0.3767], ["S", "6c", 0, 0, 0.2217], ["S", "18f", 0.0404, 0.4104, 0.2526]], "relaxed_in": "r²SCAN", "starting_structure": "a calculated one from the Alexandria database"}, "values": {"band_gap_eV": 0.0, "sizes_of_the_largest_moments_within_atomic_spheres_μB": {"Ni": 0.43}}, "ground_state": {"method": "r²SCAN", "program": "dft", "energy_above_hull_meV_per_atom": 108, "band_gap_eV": 0.0, "magnetic_order": "ferromagnetic"}, "notes_on_the_results": {"notes": ["It isn't counted as a half-metal in HSE06: the majority spin has a gap of 0.68 eV, but the Fermi level lies at or beyond its lower edge.", "HSE06's run for the gap ends with other moments than the ground state's: the net moment per formula unit goes from 2.45 to 2.90 μB.", "The remaining notes are on the crystal's structure and ground state.", "DFT often gives a metal weak moments that the real one lacks, so this one's may not be real."]}, "run_times": {"this_property": ["HSE06 single point with band energies, 2 runs (15 atoms, 81 k-points, bands at 7 k-points, spin-polarised): 3.0 to 3.5 min each on 16 vCPUs (Intel Xeon).", "PBEsol+U single point, 2 runs (15 atoms, 3×3×3 k-mesh, spin-polarised): 7 to 9 s each on 4 vCPUs (Intel Xeon).", "PBEsol+U search for the lowest filling of the orbitals (15 atoms, 3×3×3 k-mesh, spin-polarised, light settings): 22 s on 4 vCPUs (Intel Xeon).", "Together these used 1.8 vCPU-hours."]}}